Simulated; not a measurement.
{"material": "amorphous Al₆₁Si₂₁Ti₁₈ oxide", "family": "silicate glasses and oxynitrides", "design": {"base": "Al", "second": "Ti", "second_percent": 18, "third": "Si", "third_percent": 21, "fourth": null, "fourth_percent": 0, "nitrogen": 0}, "nominal_atomic_percent": {"Al": 22.63, "O": 62.89, "Si": 7.79, "Ti": 6.68}, "method": "One cell of this glass, which learned potentials quenched from the melt and DFT then relaxed. One cell's values scatter about the glass's. Springs kept the hot anions from pairing. So fast a quench leaves more disorder than a real glass has, and the composition may really crystallise or unmix. VASP then calculated the cells in r²SCAN+rVV10 at one k-point, without spin. A cell counts as relaxed if no force is over 0.15 eV/Å. A learned potential proposes how the ions follow a strain or a field, and directions in which it slides are pinned. That can leave one cell's modulus a fifth too high. The moduli are Voigt's averages, an upper bound. Neighbours are counted within 1.32 times the cation's usual distance to its three nearest anions, and their means are over the cations. The mean bond length averages each kind of bond's median. The formation energy is from the elements' crystals and molecules, whose runs had their own cutoff and k-meshes, with no correction. The electrons' responses are plain r²SCAN's. The spectrum is of independent electrons on a finer mesh, with the empty bands raised by HSE06's shift. Tauc's line is fitted where α is 30,000 to 200,000 per cm, and no gap is given where it ends well below the cells' lowest transitions. The index is at 633 nm, from ε∞ in a finite field, with that spectrum's dispersion.", "check_against_measurements": {"summary": "Against measurements on dense films and bulk glasses of oxides and oxynitrides, this method's mean error, and its root-mean-square error in a change, were: density 1% low and 5% (45 cases); Young's modulus 18% low and 21% (29 cases); index 1% high and 3% (34 cases); dielectric constant κ 3% low and 37% (76 cases); Tauc gap 13% low and 23% (31 cases, and 1 with no value). Over amorphous materials of all sorts, they were 1% high and 2% for 50 bond lengths, and 1% high and 13% for 53 coordination numbers. No formation energy or thermal conductivity was compared.", "properties": {"density": {"bar": "met", "least_change_taken_as_resolved": "12%"}, "Young's modulus": {"bar": "missed, with an error in a change of 21% (23% among films), against a bar of 11% and 64% for predicting no change", "least_change_taken_as_resolved": "26%"}, "refractive index": {"bar": "missed, with an error in a change of 4.1% among films, against a bar of 3.5% and 19% for predicting no change", "least_change_taken_as_resolved": "7%"}, "dielectric constant κ": {"bar": "missed, with an error in a change of 37% (45% among films), against a bar of 15% and 90% for predicting no change", "least_change_taken_as_resolved": "45%"}, "Tauc gap": {"bar": "missed, with an error in a change of 23%, against a bar of 9% and 39% for predicting no change", "least_change_taken_as_resolved": "26%"}, "mean bond length": {"bar": "missed, with an error in a change of 2.7% among films, against a bar of 2% and 22% for predicting no change", "least_change_taken_as_resolved": "4%"}, "mean coordination number": {"bar": "missed, with an error in a change of 13% (15% among films), against a bar of 10% and 69% for predicting no change", "least_change_taken_as_resolved": "17%"}}}, "atoms_in_the_cell": {"Al": 22, "O": 61, "Si": 7, "Ti": 7}, "density_g_per_cm3": 3.05, "youngs_modulus_gpa": 139.941, "mean_coordination": 4.556, "mean_bond_length_angstrom": 1.805, "formation_energy_ev_per_atom": -3.171, "static_dielectric_constant": 7.879, "refractive_index": 1.758, "tauc_gap_ev": 4.556, "bulk_modulus_gpa": 105.111, "shear_modulus_gpa": 54.745, "electronic_dielectric_constant": 3.01, "hse06_gap_between_levels_at_gamma_ev": 4.729, "failures": [], "structure_from_the_learned_potential": {"cubic_cell_side_angstrom": 10.452, "positions_angstrom": {"Al": [[4.201, 0.618, 8.061], [3.685, 5.634, 9.18], [8.101, 3.908, 7.877], [0.836, 3.108, 1.823], [10.022, 8.049, 0.18], [4.324, 1.032, 5.429], [3.569, 3.185, 1.0], [1.694, 9.075, 1.623], [1.945, 5.957, 0.767], [10.215, 3.415, 5.034], [6.189, 5.904, 6.297], [7.394, 9.781, 0.961], [4.88, 9.64, 2.305], [9.56, 4.976, 0.073], [0.823, 8.48, 4.389], [8.792, 6.319, 4.294], [2.937, 3.809, 4.188], [9.112, 1.844, 0.201], [10.124, 0.635, 3.147], [4.893, 5.65, 1.955], [3.684, 8.473, 6.468], [5.973, 7.784, 4.636]], "O": [[8.693, 3.628, 0.886], [2.645, 0.633, 5.097], [0.414, 9.707, 5.669], [9.013, 9.281, 0.811], [0.312, 1.626, 4.518], [6.017, 6.241, 0.793], [2.384, 3.422, 2.572], [4.935, 2.568, 10.427], [9.894, 5.23, 5.13], [5.203, 6.629, 3.413], [4.771, 1.01, 2.225], [7.219, 6.549, 5.025], [4.616, 7.101, 9.281], [2.74, 0.854, 8.878], [9.306, 4.89, 8.798], [9.023, 6.61, 0.077], [3.304, 8.829, 2.135], [8.399, 2.416, 9.022], [7.319, 2.921, 3.035], [7.122, 9.145, 5.176], [4.806, 8.947, 3.987], [5.055, 7.304, 6.165], [8.669, 0.322, 4.063], [4.409, 10.065, 6.634], [6.762, 9.865, 2.637], [2.576, 8.402, 7.828], [1.424, 10.067, 0.282], [4.19, 2.61, 4.445], [6.029, 1.025, 4.63], [0.644, 4.682, 0.875], [0.017, 7.917, 8.888], [9.126, 3.065, 6.564], [5.712, 0.483, 8.904], [3.355, 4.76, 0.208], [10.186, 1.59, 1.659], [9.516, 7.955, 4.503], [8.807, 0.169, 7.115], [1.218, 6.861, 3.707], [4.398, 2.074, 6.959], [0.75, 9.669, 3.018], [1.49, 3.842, 5.238], [2.558, 8.207, 5.098], [5.794, 8.917, 0.663], [4.861, 3.896, 2.231], [1.012, 7.538, 1.057], [2.02, 6.314, 9.354], [7.356, 5.575, 7.584], [5.634, 4.308, 5.915], [6.375, 3.234, 8.126], [0.87, 1.477, 7.007], [8.329, 5.489, 2.803], [8.73, 7.829, 7.057], [3.197, 6.288, 2.009], [1.118, 6.493, 6.896], [9.944, 3.521, 3.185], [7.145, 7.743, 9.262], [4.029, 4.565, 7.906], [3.146, 5.529, 4.618], [0.074, 1.421, 9.516], [2.039, 2.264, 0.521], [7.539, 1.034, 0.481]], "Si": [[7.124, 10.398, 4.126], [8.474, 3.922, 2.537], [5.043, 3.558, 7.2], [1.17, 0.734, 5.614], [1.63, 1.007, 9.992], [5.849, 7.475, 10.23], [1.422, 7.376, 8.231]], "Ti": [[8.506, 6.777, 8.563], [3.42, 7.314, 3.595], [1.339, 5.792, 5.24], [9.649, 1.58, 7.715], [5.506, 2.381, 3.128], [6.354, 1.923, 9.633], [8.923, 9.133, 5.942]]}}, "structure_relaxed_by_dft": {"cubic_cell_side_angstrom": 10.459, "positions_angstrom": {"Al": [[4.212, 0.623, 8.066], [3.681, 5.637, 9.193], [8.1, 3.904, 7.878], [0.838, 3.113, 1.826], [10.023, 8.054, 0.183], [4.331, 1.034, 5.434], [3.569, 3.191, 1.005], [1.7, 9.082, 1.62], [1.942, 5.968, 0.772], [10.217, 3.407, 5.038], [6.19, 5.911, 6.3], [7.394, 9.796, 0.966], [4.877, 9.653, 2.309], [9.576, 4.97, 0.061], [0.822, 8.484, 4.388], [8.799, 6.323, 4.303], [2.94, 3.804, 4.197], [9.122, 1.848, 0.197], [10.134, 0.632, 3.14], [4.884, 5.654, 1.954], [3.689, 8.481, 6.474], [5.984, 7.793, 4.635]], "O": [[8.706, 3.63, 0.885], [2.654, 0.63, 5.092], [0.418, 9.704, 5.673], [9.008, 9.276, 0.822], [0.315, 1.62, 4.516], [6.015, 6.244, 0.792], [2.384, 3.426, 2.581], [4.94, 2.574, 10.446], [9.897, 5.225, 5.137], [5.202, 6.635, 3.412], [4.755, 1.016, 2.231], [7.222, 6.554, 5.03], [4.607, 7.109, 9.295], [2.752, 0.868, 8.884], [9.31, 4.887, 8.792], [9.039, 6.605, 0.061], [3.308, 8.833, 2.139], [8.404, 2.416, 9.024], [7.318, 2.933, 3.039], [7.136, 9.149, 5.174], [4.813, 8.952, 3.987], [5.054, 7.31, 6.159], [8.681, 0.32, 4.059], [4.412, 10.075, 6.637], [6.76, 9.884, 2.637], [2.579, 8.406, 7.828], [1.436, 10.089, 0.29], [4.194, 2.61, 4.452], [6.03, 1.026, 4.636], [0.646, 4.69, 0.881], [0.025, 7.938, 8.903], [9.128, 3.057, 6.559], [5.723, 0.49, 8.914], [3.363, 4.777, 0.225], [10.194, 1.596, 1.659], [9.528, 7.953, 4.504], [8.825, 0.164, 7.109], [1.224, 6.86, 3.719], [4.408, 2.075, 6.963], [0.755, 9.672, 3.018], [1.488, 3.836, 5.24], [2.565, 8.223, 5.093], [5.798, 8.923, 0.668], [4.855, 3.901, 2.24], [1.014, 7.549, 1.053], [2.016, 6.317, 9.361], [7.349, 5.573, 7.592], [5.641, 4.311, 5.918], [6.376, 3.239, 8.139], [0.877, 1.474, 7.008], [8.343, 5.499, 2.804], [8.759, 7.813, 7.061], [3.187, 6.294, 2.025], [1.099, 6.506, 6.9], [9.951, 3.522, 3.189], [7.144, 7.742, 9.259], [4.025, 4.568, 7.916], [3.143, 5.525, 4.632], [0.077, 1.428, 9.518], [2.042, 2.277, 0.522], [7.546, 1.04, 0.485]], "Si": [[7.133, 10.41, 4.128], [8.484, 3.928, 2.539], [5.045, 3.563, 7.208], [1.176, 0.727, 5.611], [1.637, 1.019, 9.997], [5.85, 7.485, 10.236], [1.419, 7.385, 8.24]], "Ti": [[8.507, 6.765, 8.567], [3.425, 7.318, 3.608], [1.334, 5.787, 5.248], [9.665, 1.581, 7.714], [5.504, 2.386, 3.13], [6.362, 1.933, 9.646], [8.937, 9.13, 5.955]]}}, "run_times": ["melt and quench on the learned potential PET-MAD-S 1.6 (with VASP's single points, to correct its pressure), 6 runs (97 to 102 atoms): 5,914 to 6,830 s each on 4 vCPUs (AMD EPYC).", "r²SCAN+rVV10 relaxation in VASP, 6 runs (97 to 102 atoms): 460 to 1,266 s each on 16 vCPUs (AMD EPYC).", "r²SCAN response to a field in VASP, 4 runs (97 to 102 atoms): 921 to 1,720 s each on 16 vCPUs (AMD EPYC, Intel Xeon).", "r²SCAN+rVV10 force constants in VASP, 4 runs (97 to 102 atoms): 472 to 968 s each on 16 vCPUs (AMD EPYC, Intel Xeon).", "r²SCAN+rVV10 elastic constants in VASP, 6 runs (97 to 102 atoms): 925 to 1,342 s each on 16 vCPUs (AMD EPYC).", "HSE06 levels in VASP, 4 runs (97 to 102 atoms): 122 to 226 s each on 16 vCPUs (AMD EPYC).", "r²SCAN optical spectrum in VASP, 4 runs (97 to 102 atoms): 384 to 673 s each on 16 vCPUs (AMD EPYC)."]}